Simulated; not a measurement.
{"formula": "BaRuO3", "space_group": "P6_3/mmc", "property": "vacancy", "of": {"defect": "Ba vacancy", "site": ["Ba", "4f", "1/3", "2/3", 0.0906], "charge": 0}, "method": {"name": "r²SCAN supercell, relaxed in a fixed cell", "program": "dft", "known_error": "In 25 pure metals the vacancy's energy was 0.3 eV from the measured one on average and up to 1.1 eV off; no alloy or metallic compound was checked, and of magnetic compounds only two oxides, whose O vacancies were 0.3 and 0.9 eV too high."}, "notes": ["It is in a ferromagnetic supercell of 90 atoms that repeats every 9.9 Å.", "In the compound the chemical potential of Ba is at most its element's, and wherever it is lower, the vacancy costs less by as much.", "An element's sites are numbered in the order in which the structure lists them.", "The remaining notes are on the crystal's structure and ground state.", "The measured crystal that matches it was made under high pressure, and may be only metastable at normal pressure.", "Without a U, r²SCAN can turn an insulating oxide or halide with moments into a metal.", "r²SCAN can give a metal moments that are too large, or that the real one lacks, and can choose the wrong order."], "caution": "The crystal's structure or ground state is in some doubt; see the notes after the results.", "structure": {"cell": {"a": 5.744, "c": 14.124}, "sites": [["Ba", "2b", 0, 0, 0.25], ["Ba", "4f", "1/3", "2/3", 0.0906], ["Ru", "2a", 0, 0, 0], ["Ru", "4f", "1/3", "2/3", 0.6564], ["O", "6h", 0.5148, 0.0296, 0.25], ["O", "12k", 0.1645, 0.329, 0.5801]], "relaxed_in": "r²SCAN", "starting_structure": "a measured one from the Crystallography Open Database"}, "values": {"formation_energy_with_its_atom_put_in_its_element_eV": 6.21, "the_same_with_no_atom_moved_eV": 6.92, "element_as": "bcc Ba (space group Im-3m)", "change_of_net_moment_muB": 2.0}, "ground_state": {"method": "r²SCAN", "program": "dft", "energy_above_hull_meV_per_atom": 0, "magnetic_order": "ferromagnetic"}, "notes_on_the_results": {"notes": ["Of the sites that DFT relaxed, the cheapest is Ba2.", "Relaxing moves the nearest atoms: 12 O by 0.07 Å outwards on average; 3 Ru by 0.05 Å inwards on average.", "A learned potential (PET-OMat) gave DFT its first guesses, and found no other low minimum by pushing the atoms around this vacancy. Also relaxed: Ba1, 0.09 eV higher (its largest move is Ba's 0.12 Å).", "The remaining notes are on the crystal's structure and ground state.", "The Ru ions lie on a symmetry axis and, by a rough count from the net moment, may have their d level partly filled, and no run started from a Jahn–Teller distortion that alternates from ion to ion. So r²SCAN could have missed a gap that needs such a distortion, or an order of the orbitals or charges.", "The ground state leaves out spin–orbit coupling, which is strong on Ru, and can change or remove the moments, and with them the order and any gap."]}, "run_times": {"this_property": ["The learned potential PET-OMat, relaxations of a supercell with a vacancy (89 atoms, 2 defect positions): 82 s on 16 vCPUs (AMD EPYC).", "r²SCAN relaxation in a fixed cell, 3 runs (18 k-points, spin-polarised, 5 steps): from 2.2 min (89 atoms) to 2.6 min (90 atoms) on 16 vCPUs (AMD EPYC), summing to 7.3 min.", "r²SCAN single point (30 atoms, 432 k-points, spin-polarised): 4 s on one H100 GPU.", "r²SCAN single point (30 atoms, 54 k-points, spin-polarised): 18 s on 4 vCPUs (AMD EPYC 9R05).", "r²SCAN single point, 4 runs (89 atoms, spin-polarised): from 83 s (18 k-points) to 7.2 min (144 k-points) on 16 vCPUs (AMD EPYC), summing to 15 min.", "Together these used 6.4 vCPU-hours and 4 s of an H100.", "Its runs, timed or not, include those on the perfect crystal, but not any shared ones behind its element's energy."]}}